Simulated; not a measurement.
{"series": "SiH3CH3* → SiH2CH3* + H* on MnP-type RhSi(011)", "what_changes": "the layer that covers the face", "about": "These values are gathered from the members' own records, and the series may have further members that aren't given here. A pair of members is compared in the methods that have both. The methods disagree on it if two put it in opposite orders, each by more than any stated margin, and it's otherwise too close to tell if one is within that margin. Signs are counted likewise. A percentage is null where the mean size is within the margin. Agreement between methods doesn't show that they're right.", "quantities": [{"quantity": "the top above the free molecule, in eV", "methods_and_checks": ["Plane-wave PAW DFT. rev-vdW-DF2 made the structures and vibrations, from starts that learned potentials proposed, and r²SCAN+rVV10, optB88-vdW and RPBE are single points on those structures. optB88-vdW is close kin to rev-vdW-DF2, so their agreement shows little. RPBE has no dispersion, so it binds large fragments too weakly, to the slab and to each other. A star marks what is adsorbed. Energies are electronic, with no zero-point energy unless they say so. PET-MAD ran with D3 dispersion. A covered cell keeps its whole layer, and no barrier to getting through that is counted. Against 15 barriers of small molecules on Ru, Rh, Ir and NiAl, derived from measurements (three are those of functionals that match molecular beams, one of them RPBE), the mean absolute error was 0.41 eV (46% of the mean size) in rev-vdW-DF2, 0.50 (55%) in r²SCAN+rVV10, 0.35 (39%) in optB88-vdW and 0.16 (18%) in RPBE. On average rev-vdW-DF2 put the 7 from the gas 0.56 eV (77%) too low, the 5 splittings on the surface 0.29 eV (31%) too low and the 3 recombinations 0.28 eV (22%) too high. In rev-vdW-DF2, 29 differences between them of over 0.2 eV (0.87 on average) were 58% off, and 86% had the right sign. So rev-vdW-DF2 missed our pass mark (0.2 eV and 25%, with differences under 50% off and 85% right in sign). RPBE met it. Trends between faces are barely tested. No measured case had a halogen, a precursor or a large ligand, or was on Mo or a silicide. That check is of clean faces. Among spectators only two values were checked, water's binding among O on Ru and CO's barrier to burning among O on Rh (with 0.44 of a layer, against the measured 0.5), and the mean absolute error was 0.18 eV (20% of the mean size) in rev-vdW-DF2, 0.33 (37%) in r²SCAN+rVV10, 0.18 (21%) in optB88-vdW and 0.27 (30%) in RPBE. These are too few for a pass."], "members": [{"member": "none", "rev-vdW-DF2": -0.44, "r²SCAN+rVV10": -0.51, "optB88-vdW": -0.44, "RPBE": 0.2}, {"member": "CH2CHCH2*, 7 in the cell, or 4.4 a nm²", "note": "The saddle's mode hardly changes the reacting Si–H distance, so it's mainly another motion, such as a turn, a slide or an approach to the slab. Its own record lists doubts.", "rev-vdW-DF2": 0.42, "r²SCAN+rVV10": 0.3, "optB88-vdW": 0.53, "RPBE": 2.14}, {"member": "PF3*, 7 in the cell, or 4.4 a nm²", "note": "Its own record lists doubts.", "rev-vdW-DF2": -0.2, "r²SCAN+rVV10": -0.38, "optB88-vdW": -0.19, "RPBE": 0.92}, {"member": "CH3*, 14 in the cell, or 8.8 a nm²", "note": "Its own record lists doubts. ", "r²SCAN+rVV10": 0.97, "optB88-vdW": 1.01, "RPBE": 2.32}, {"member": "Cl*, 14 in the cell, or 8.8 a nm²", "rev-vdW-DF2": -0.26, "r²SCAN+rVV10": -0.41, "optB88-vdW": -0.05, "RPBE": 1.11}, {"member": "F*, 16 in the cell, or 10.1 a nm²", "note": "Its own record lists doubts. ", "rev-vdW-DF2": -0.61, "r²SCAN+rVV10": -0.76, "optB88-vdW": -0.61, "RPBE": 0.43}, {"member": "Si*, 20 in the cell, or 12.6 a nm²", "note": "Its own record lists doubts.", "rev-vdW-DF2": 0.24, "r²SCAN+rVV10": 0.19, "optB88-vdW": 0.24, "RPBE": 0.89}, {"member": "Rh*, 32 in the cell, or 20.2 a nm²", "note": "The saddle's mode hardly changes the reacting Si–H distance, so it's mainly another motion, such as a turn, a slide or an approach to the slab. Its own record lists doubts.", "rev-vdW-DF2": -1.2, "r²SCAN+rVV10": -1.47, "optB88-vdW": -1.1, "RPBE": -0.44}]}]}